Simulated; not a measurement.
{"formula": "Np(P2S6)2", "space_group": "I4_1/a", "property": "dielectric response", "method": {"name": "r²SCAN finite displacements for the vibrations and the Born charges, by forces and Berry phases, and PBEsol+U (U = 4 eV on Np) perturbation theory for the electronic permittivity, at 0 K, in its magnetic order", "program": "dft", "known_error": "In our tests on magnetic insulators, nearly all with a U, PBEsol's electronic permittivity on its own structures was typically 17% above the measured one (17 crystals, whose mean errors ran from 5 to 40%), and in CrN, where it stood in as it does here, both permittivities were about 35% above those of one measured film."}, "notes": ["The indices and the reflectance, at normal incidence, hold well below the gap and above the vibrations, and the polarisability is by Clausius and Mossotti's relation. A single permittivity is a mean over directions, and the single index and the reflectance follow from the mean electronic permittivity. The principal indices are listed lowest first, and the birefringence is their spread.", "Tensors have x along a and y in the plane of a and b, and a Born tensor is that of the atom at its site's listed position, with a row for each direction of the field. An element's sites are numbered in the structure's order.", "The listed frequencies are harmonic, at Γ and transverse, with each degenerate set given once. Stability away from Γ wasn't calculated.", "The remaining notes are on the crystal's structure and ground state.", "A partly filled 5f shell has several states in r²SCAN, and a calculation can end in one that is up to 0.1 eV per atom above the lowest, with another gap and another ranking of the magnetic orders.", "The ground state's moments on neptunium are the spins alone, without the orbital moments that spin–orbit coupling brings. The real moments on neptunium, and their order, may be quite different, or they may vanish.", "r²SCAN puts the filled 5f levels of neptunium too high and the empty ones too low, so the real gap may be much wider than r²SCAN's.", "With spin–orbit coupling a gap in r²SCAN is usually too narrow, so it needn't be nearer the real one than the gap without.", "r²SCAN can choose the wrong magnetic order, or give one to a crystal that really has none."], "caution": "Some of these results are doubtful; see the notes after them.", "structure": {"origin_choice": 2, "cell": {"a": 13.167, "c": 9.862}, "sites": [["Np", "4a", 0, 0.25, 0.125], ["P", "16f", 0.0063, 0.0662, 0.3807], ["S", "16f", 0.0635, 0.4194, 0.5745], ["S", "16f", 0.0833, 0.3665, 0.9034], ["S", "16f", 0.0919, 0.4282, 0.2267]], "relaxed_in": "r²SCAN", "starting_structure": "a measured one from the Crystallography Open Database"}, "values": {"static_permittivity": 9.04, "electronic_permittivity": 5.84, "ionic_permittivity": 3.21, "refractive_index": 2.42, "principal_refractive_indices": [2.245, 2.245, 2.727], "birefringence": 0.482, "reflectance_below_the_gap": 0.172, "electronic_polarisability_Å3_per_formula_unit": 63.0, "static_permittivity_tensor": [[7.0, 0, 0], [0, 7.0, 0], [0, 0, 13.1]], "electronic_permittivity_tensor": [[5.04, 0, 0], [0, 5.04, 0], [0, 0, 7.43]], "born_charges_e": [{"site": "Np", "mean": 4.4, "tensor": [[3.46, -0.26, 0], [0.26, 3.46, 0], [0, 0, 6.29]]}, {"site": "P", "mean": 2.8, "tensor": [[1.51, 0.52, 0.12], [0.44, 3.21, -2.29], [0.08, -2.0, 3.69]]}, {"site": "S1", "mean": -1.13, "tensor": [[-0.34, -0.01, -0.04], [0, -1.39, -1.35], [-0.22, -1.2, -1.67]]}, {"site": "S2", "mean": -1.42, "tensor": [[-1.48, 0.36, 0.84], [0.34, -0.91, 0.12], [1.02, 0.25, -1.87]]}, {"site": "S3", "mean": -1.35, "tensor": [[-0.77, -0.13, 0.37], [-0.18, -1.55, -0.82], [0.33, -0.9, -1.73]]}], "infrared_active_frequencies_cm-1": [58, 58, 78, 81, 101, 121, 125, 130, 156, 160, 182, 188, 250, 254, 254, 258, 385, 385, 541, 541, 545, 546, 619, 625], "permittivity_that_each_adds": [0.03, 0.01, 0.08, 0.0, 0.12, 0.28, 0.09, 0.64, 0.0, 0.08, 0.06, 0.0, 0.24, 0.19, 0.39, 0.12, 0.13, 0.12, 0.04, 0.01, 0.23, 0.28, 0.05, 0.0], "other_optical_frequencies_cm-1": [36, 47, 63, 64, 67, 80, 81, 94, 94, 111, 111, 112, 127, 131, 139, 145, 148, 155, 163, 186, 217, 218, 227, 231, 232, 233, 246, 249, 250, 251, 280, 313, 318, 328, 377, 377, 379, 392, 425, 426, 427, 544, 566, 604, 609, 610, 614, 619, 621, 622], "highest_polar_longitudinal_frequency_cm-1": 626}, "ground_state": {"method": "r²SCAN", "program": "dft", "energy_above_hull_meV_per_atom": 0, "magnetic_order": "ferromagnetic", "kind_of_order_is_decided_in_this_method": false}, "notes_on_the_results": {"notes": ["Perturbation theory here doesn't take r²SCAN with spin, so the electronic permittivity is PBEsol+U's, on the same structure. HSE06 gave no electronic permittivity. One of its runs stopped before its end. So PBEsol stood in for HSE06, with a U of 4 eV on Np. In our tests PBEsol+U's value was 8 to 34% above HSE06's in seven magnets, and 81% in one with a narrow gap, so it doesn't compare well with another crystal's in HSE06.", "Of the 3.21 that the ions add to the mean permittivity, 0.64 comes from the vibration at 130 cm⁻¹ (kinetic energy 56% S and 35% Np), 0.39 from that at 254 cm⁻¹ (88% S and 12% P) and 0.28 from that at 121 cm⁻¹ (81% S and 16% Np). The lowest vibration that adds 0.1 or more is at 101 cm⁻¹ (84% S and 13% Np), and adds 0.12. The polar vibrations' mean frequency, weighted by what each adds and taken over inverse squares, is 168 cm⁻¹. That leaves out those under 78 cm⁻¹, which together add only 0.04.", "The lowest optical vibration's kinetic energy is 69% S and 24% Np, and the highest one's 59% P and 41% S.", "Spin–orbit coupling more than halves the gap in r²SCAN, so these values, which leave it out, may be far off.", "With so narrow a gap the electronic permittivity can be far off.", "The structure's symmetry forbids piezoelectricity.", "For comparison, the crystal was relaxed again and calculated wholly in PBEsol, with a U of 4 eV on Np. Its volume there is 3.6% smaller. Its gap on the k-mesh is then 1.41 eV. That gives a mean electronic permittivity of 6.17 and a static one of 9.22, with the lowest vibration at 30 cm⁻¹. That relaxation, and any run in PBEsol with phonons or Berry phases, count in this record's times, but not in its values.", "The remaining notes are on the crystal's structure and ground state.", "Its volume ends 6% larger than in the measured structure from which it began, which is beyond the usual error.", "The magnetic order is undecided, since the lowest states are too close to rank with confidence. The spins lie 7.0 Å or more apart and hardly couple, so they would be paramagnetic at all but the lowest temperatures."]}, "run_times": {"this_property": ["r²SCAN finite-difference Γ-point phonons with their ground state (34 atoms, 32 k-points, spin-polarised): 28 min on 16 vCPUs (Intel Xeon).", "r²SCAN single point with Berry-phase polarisation, 27 runs (34 atoms, 4×4×4 k-mesh, spin-polarised): 3.9 to 16 min each on 16 vCPUs (Intel Xeon), summing to 5.1 h.", "HSE06 single point (34 atoms, 3×3×3 k-mesh, spin-polarised): 18 min on 16 vCPUs (Intel Xeon).", "HSE06 DFPT permittivity and Born charges with their ground state, unfinished (34 atoms, 3×3×3 k-mesh, spin-polarised): 10 h on 32 vCPUs (Intel Xeon).", "PBEsol+U single point, 4 runs (34 atoms, spin-polarised): from 30 s (3×3×3 k-mesh) to 53 s (45 k-points) on 16 vCPUs, summing to 2.6 min.", "PBEsol+U search for the lowest filling of the orbitals (34 atoms, 2×2×2 k-mesh, spin-polarised, light settings): 4.2 min on 4 vCPUs (AMD EPYC).", "PBEsol+U single point with band energies, 5 runs (34 atoms, 45 k-points, spin-polarised): from 57 s (bands at 30 k-points) to 1.8 min (bands at 43 k-points) on 16 vCPUs, summing to 6.5 min.", "PBEsol+U DFPT permittivity and Born charges with their ground state (34 atoms, 32 k-points, 192-point k-mesh for the field's response in a reduced basis, spin-polarised): 15 min on 32 vCPUs (Intel Xeon).", "PBEsol+U relaxation (34 atoms, 3×3×3 k-mesh, spin-polarised, 7 steps): 2.1 min on 16 vCPUs (AMD EPYC).", "PBEsol+U DFPT Γ-point phonons, permittivity and Born charges with their ground state (34 atoms, 32 k-points, 192-point k-mesh for the field's response in a reduced basis, spin-polarised): 37 min on 32 vCPUs (Intel Xeon).", "Together these used 445 vCPU-hours."]}}